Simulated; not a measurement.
{"formula": "ScZr4Te8", "space_group": "R-3m", "property": "optical response and colour of a metal", "method": {"name": "r²SCAN+rVV10", "program": "dft", "known_error": "In our tests on 21 metals, its reflectance near 633 nm missed the measured one by 4 percentage points in the median, but by 19 to 28 in copper, TiN and AuAl₂, and in an earlier test by 38 in VN."}, "notes": ["The spectrum is that of independent particles, without local fields or spin–orbit coupling. The free electrons' damping isn't calculated, but taken as 0.1 eV. The transitions between bands are smeared by 0.1 eV, and their lifetimes, which would smooth peaks and dips, are left out.", "A reflectance is a flat surface's at normal incidence, and the colour is that of its mirror reflection in daylight. They and ε are means over polarisations. The film is free-standing and has that mean ε, and the sunlight is AM1.5G. The sphere is far smaller than the wavelength, and a value for a range is a mean over photon energy. The dip is the lowest clear local minimum from 390 to 750 nm, and its place is only rough.", "The lowest plasmon is taken as the first energy at which ε₁ rises through zero with an ε₂ under 2, or under 5 if that zero is sharp. The strongest peak of energy loss can lie far higher. Over 8 eV ε₁ often grazes zero, so the plasmon can be many eV wide, and another zero could have counted. Its energy hasn't been tested against measurement."], "structure": {"cell": {"a": 7.981, "c": 20.669}, "sites": [["Sc", "3a", 0, 0, 0], ["Zr", "3b", 0, 0, 0.5], ["Zr", "9d", 0.5, 0, 0.5], ["Te", "6c", 0, 0, 0.2518], ["Te", "18h", 0.1631, 0.8369, 0.587]], "relaxed_in": "r²SCAN+rVV10", "starting_structure": "a calculated one from the Alexandria database"}, "values": {"unscreened_plasma_energy_of_free_electrons_eV": 3.22, "least_unscreened_plasma_energy_over_polarisations_eV": 2.11, "polarisation_of_plasmon_and_onset": "across c", "lowest_plasmon_eV": 17.0, "interband_onset_eV": null, "reflectance_percent": {"450 nm": 25, "550 nm": 27, "633 nm": 39, "650 nm": 41}, "permittivity_at_633_nm": {"ε1": 1.1, "ε2": 7.6}, "dip_in_reflectance": {"wavelength_nm": 480, "reflectance_percent": 24}, "interband_ε2": {"0.5 eV": 8.5, "0.75 eV": 5.6, "1 eV": 6.1, "1.25 eV": 13, "1.5 eV": 16, "2 eV": 6.9, "3 eV": 5.7, "5 eV": 8.3}, "colour_CIELAB": {"L*": 61, "a*": 9, "b*": 6, "C*": 11}, "sunlight_absorbed_by_an_opaque_piece_percent": 61, "daylight_through_a_10_nm_film_percent": 56, "width_of_hyperbolic_range_eV": 0.06, "absorption_of_a_small_sphere_in_water_um2_per_um3": {"400 to 700 nm": 16, "700 to 1350 nm": 7.2}, "mean_interband_ε2_from_800_to_2500_nm": 9.5}, "ground_state": {"method": "r²SCAN+rVV10", "program": "dft", "energy_above_hull_meV_per_atom": 23, "magnetic_order": "none"}, "notes_on_the_results": {"notes": ["The free electrons' plasma energy is 3.22 eV (3.6 across c and 2.1 along c). The plasmon is given for light polarised across c, where the crystal conducts best. That polarisation's ε₁ first rises through zero at 0.97 eV, but with an ε₂ of 9.5 that is too damped to count as a plasmon. The lowest zero that is sharp, or has little loss, is the plasmon at 17.00 eV.", "Up to 8 eV, the mean ε₂ of the transitions between bands has local peaks of 16 at 1.5 eV and 12 at 4.2 eV. For light polarised across c, the ε₂ of the transitions between bands is already over 1 at 0.3 eV, the lowest energy that is looked at, so no onset is given. A clear window, in which it stays under 1 just above the plasmon, is looked for only where the plasmon lies under 5 eV.", "At 633 nm, by axis, ε is −1.4 + 7.3i across c and 6.1 + 8.2i along c. Depending on the polarisation, it reflects 42% across c and 33% along c, a contrast of 9 points.", "Between 0.5 and 5 eV, a small sphere of it in water absorbs with its most prominent peak at 2.04 eV, where its cross-section for each volume is 23 μm² per μm³ and ε is −0.53 + 6.3i for the polarisation that absorbs most. By 5 eV that cross-section has risen further, to 50. The sphere's plasmon needs ε₁ near −3.5 and a small ε₂.", "From 0.66 eV to 0.72 eV the crystal is hyperbolic: ε₁ is negative for one polarisation and positive for another, and in both larger in size than ε₂. The loss matters least at 0.68 eV, where ε is −15 + 11i across c and 3.7 + 2.7i along c. Its lower end is set by the positive ε₁, and just beyond it ε is 2.6 + 3.0i along c. Its upper end is set by the negative ε₁, and just beyond it ε is −11 + 11i across c."]}, "run_times": {"this_property": ["r²SCAN+rVV10 single point with independent-particle optics (13 atoms, 196 k-points, 223 bands, k·p interpolation between the k-points): 49 s on 16 vCPUs (AMD EPYC)."]}}